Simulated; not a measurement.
{"formula": "CrCoAs2", "space_group": "Pmn2_1", "property": "magnetocrystalline anisotropy and orbital moments", "method": {"name": "r²SCAN with spin–orbit coupling, in the projected form, by second variation, summed by tetrahedra, without the spins' canting", "program": "dft", "known_error": "On 20 ferromagnetic metals in our tests, given their measured structures and orders, it had the measured easy direction for 16 and the anisotropy constant within a factor of two for 10, but another order can reverse its sign. r²SCAN has no unique form for spins that can tilt. On 60 random magnets with small cells, in the DFT code but with smearing, older PAW data and coarser k-meshes, the spin–orbit part in its multicollinear form, which we trust less, differed from the projected form's by a median of 21%, and had the other sign for 6."}, "notes": ["These values belong to the calculated collinear order, which may well not be the real one, and another order would have others.", "The anisotropy field is 2K/M, the magnetic hardness is √(K/μ₀M²), and the bound on the energy product is for a coercivity as large as that field.", "The anisotropy is for 0 K, and includes the dipolar energy. We haven't tested the orbital moments against measurements.", "An element's sites are numbered as they come in the structure.", "The remaining notes are on the crystal's structure and ground state.", "r²SCAN puts the magnetic metals Cr, Fe and Co too low in energy beside many of their compounds, so one that has been made can seem unstable, most of all where that element is among its competing phases.", "r²SCAN can give a metal moments that are too large, or that the real one lacks, and can choose the wrong order."], "structure": {"cell": {"a": 3.671, "b": 5.265, "c": 6.255}, "sites": [["Cr", "2a", 0, 0.2457, 0], ["Co", "2a", 0, 0.7474, 0.0396], ["As", "2a", 0, 0.0372, 0.3587], ["As", "2a", 0, 0.5092, 0.6788]], "relaxed_in": "r²SCAN", "starting_structure": "a calculated one from the Open Quantum Materials Database"}, "values": {"anisotropy_constant_MJ_per_m3": 0.12, "anisotropy_energy_meV_per_magnetic_atom": 0.024, "easy_axis": "a", "hard_axis": "b", "direction_is_clear_of_the_k_point_error": true, "anisotropy_field_T": 0.48, "magnetic_hardness_parameter": 0.61, "bound_on_the_energy_product_kJ_per_m3": 84, "spin_magnetisation_T": 0.65, "orbital_moments_μB": {"spins along a": {"Cr": -0.005, "Co": 0.046}, "spins along c": {"Cr": -0.004, "Co": 0.033}}}, "ground_state": {"method": "r²SCAN", "program": "dft", "energy_above_hull_meV_per_atom": 48, "magnetic_order": "ferromagnetic"}, "notes_on_the_results": {"notes": ["Spin–orbit coupling is added to the collinear state by second variation. In r²SCAN the spin moments within atomic spheres are Cr 2.59, Co 1.01, As1 −0.15, As2 −0.17 μB. The magnetic atoms are taken to be those of Cr and Co.", "The easiest direction is a. Spins along c cost 0.0235 meV per magnetic atom more, and along b, the hardest, 0.0609. The barrier between the first two is K = 0.125 MJ/m³, to within about 0.034 from the k-points and how they are summed.", "In meV per magnetic atom, the energy along c less that along a is made of +0.0212 from spin–orbit coupling in second variation with smearing, +0.0011 from removing the smearing and +0.0013 from the dipolar fields between the atoms (without a sample's shape). Half the change in each element's spin–orbit energy is Cr +0.0143, Co −0.0047, As +0.0086. That splits what two elements cause together equally between them, and would add up to the first part if second order were exact.", "Orbital moments are means over a site's atoms, projected on orthogonalised (Löwdin) atomic orbitals, in second variation, and positive where parallel to the atom's spin.", "The dipolar part is summed over the spin density of the run without spin–orbit coupling. It leaves out each atom's field on itself, taking an atom to be all the points that lie nearest to it. With touching spheres as the atoms, it would be +0.0010 meV per magnetic atom, in place of +0.0013.", "In its projected form, r²SCAN sees the spin density only along the direction that is being tested, so a tilt of the spins away from that direction has no exchange field. Symmetry lets the spins cant when they lie along some of these directions. The projected form leaves out the energy of that canting, which can exceed the whole anisotropy, and reverse its sign.", "The finest k-mesh has 9,450 points. The directions' energies are summed on it by tetrahedra, which have no smearing but converge more slowly with the k-mesh. The density, the spin and orbital moments and the elements' shares have a Gaussian smearing of 0.1 eV. The PAW data and the cutoff, of 561 eV, are the defaults of the DFT code."]}, "run_times": {"this_property": ["r²SCAN single point (8 atoms, 350 k-points, spin-polarised): 86 s on 4 vCPUs (Intel Xeon).", "NumPy and SciPy, dipolar sum over the spin density: 7 s on 4 vCPUs (Intel Xeon).", "r²SCAN single point with force-theorem magnetic anisotropy, continued from the converged state, 2 runs (8 atoms, 350 k-points, spin-polarised): 12 min (2,800-point k-mesh for the non-self-consistent bands) and 27 min (9,450-point k-mesh for the non-self-consistent bands) on 4 vCPUs (Intel Xeon).", "Together these used 2.7 vCPU-hours."]}}